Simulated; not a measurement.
{"formula": "CaCuBN", "space_group": "P4/nmm", "property": "Bader charges", "method": {"name": "r²SCAN, with Bader's analysis of the density", "program": "our DFT code", "known_error": "In our tests on over 100 crystals, our DFT code's and VASP's mean charges of an element differed by 0.01 e in the median, and by about 0.3 e at most, in perchlorates, where our DFT code's match a calculation with all the electrons."}, "notes": ["A Bader charge is not an oxidation state: in a salt it's usually smaller, and in an alloy it also counts how the atoms share the space.", "Our own script averages the atoms' charges, and gives any maximum of the density on a bond between two like atoms of a non-metal or metalloid to those atoms.", "Electrons between the atoms, as in an electride, count as an atom's unless the density has a maximum there."], "structure": {"origin_choice": 2, "cell": {"a": 3.514, "c": 7.902}, "sites": [["Ca", "2c", 0.25, 0.25, 0.3464], ["Cu", "2a", 0.75, 0.25, 0], ["B", "2c", 0.25, 0.25, 0.8247], ["N", "2c", 0.25, 0.25, 0.6524]], "relaxed_in": "r²SCAN", "starting_structure": "a calculated one from the Alexandria database"}, "values": {"mean_charges_e": {"Ca": 1.47, "Cu": -0.01, "B": 0.66, "N": -2.12}, "mean_basin_volumes_Å3": {"Ca": 11.8, "Cu": 13.1, "B": 7.4, "N": 16.5}}, "ground_state": {"method": "r²SCAN", "program": "our DFT code", "energy_above_hull_meV_per_atom": 79, "magnetic_order": "none"}, "run_times": {"this_property": ["Our DFT code, r²SCAN single point with Bader charges (8 atoms, 968 k-points): 39 s on 4 vCPUs (Intel Xeon)."]}}